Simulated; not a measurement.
{"formula": "Rb2Li4BiSb", "space_group": "Pmm2", "property": "Bader charges", "method": {"name": "r²SCAN+rVV10, with Bader's analysis of the density", "program": "our DFT code", "known_error": "In our tests on over 100 crystals, our DFT code's and VASP's mean charges of an element differed by 0.01 e in the median, and by about 0.3 e at most, in perchlorates, where our DFT code's match a calculation with all the electrons."}, "notes": ["A Bader charge is not an oxidation state: in a salt it's usually smaller, and in an alloy it also counts how the atoms share the space.", "Our own script averages the atoms' charges, and gives any maximum of the density on a bond between two like atoms of a non-metal or metalloid to those atoms.", "The values leave out spin–orbit coupling.", "The remaining notes are on the crystal's structure and ground state.", "Without spin–orbit coupling, the gap in r²SCAN+rVV10 of a compound of Pb, Bi or Po can be far wider than the real one, as it is in PbTe and Bi₂Te₃.", "With spin–orbit coupling a gap in r²SCAN+rVV10 is usually too narrow, so it needn't be nearer the real one than the gap without."], "values": {"mean_charges_e": {"Rb": 0.71, "Li": 0.85, "Bi": -2.39, "Sb": -2.44}, "mean_basin_volumes_Å3": {"Rb": 34.2, "Li": 4.5, "Bi": 77.2, "Sb": 75.1}}, "structure": {"cell": {"a": 4.821, "b": 7.353, "c": 6.734}, "sites": [["Rb", "1a", 0, 0, 0], ["Rb", "1d", 0.5, 0.5, 0.2155], ["Li", "2g", 0, 0.1893, 0.5109], ["Li", "2h", 0.5, 0.3047, 0.6962], ["Bi", "1b", 0, 0.5, 0.7677], ["Sb", "1c", 0.5, 0, 0.4484]], "relaxed_in": "r²SCAN+rVV10", "starting_structure": "a calculated one from the Open Quantum Materials Database"}, "ground_state": {"method": "r²SCAN+rVV10", "program": "our DFT code", "energy_above_hull_meV_per_atom": 1, "magnetic_order": "none"}, "run_times": {"this_property": ["Our DFT code, r²SCAN+rVV10 single point with Bader charges (8 atoms, 160 k-points): 37 s on 4 vCPUs (Intel Xeon)."]}}